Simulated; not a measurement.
{"formula": "AlCrUO6", "space_group": "P-31c", "property": "Bader charges", "method": {"name": "r²SCAN+U (U = 1 eV on Cr and 1 eV on uranium), with Bader's analysis of the density", "program": "our DFT code", "known_error": "In our tests on over 100 crystals, our DFT code's and VASP's mean charges of an element differed by 0.01 e in the median, and by about 0.3 e at most, in perchlorates, where our DFT code's match a calculation with all the electrons."}, "notes": ["A Bader charge is not an oxidation state: in a salt it's usually smaller, and in an alloy it also counts how the atoms share the space.", "Our own script averages the atoms' charges, and gives any maximum of the density on a bond between two like atoms of a non-metal or metalloid to those atoms.", "The values leave out spin–orbit coupling.", "The remaining notes are on the crystal's structure and ground state.", "In our tests on oxides, the gap in r²SCAN with a U missed measured ones by 0.5 eV on average, and was about as often too wide as too narrow.", "With spin–orbit coupling a gap in r²SCAN+U is usually too narrow, so it needn't be nearer the real one than the gap without.", "r²SCAN+U can choose the wrong magnetic order, or give one to a crystal that really has none."], "values": {"mean_charges_e": {"Al": 2.59, "Cr": 1.91, "U": 3.11, "O": -1.27}, "mean_basin_volumes_Å3": {"Al": 3.2, "Cr": 7.4, "U": 14.1, "O": 12.1}}, "structure": {"cell": {"a": 4.941, "c": 9.186}, "sites": [["Al", "2c", "1/3", "2/3", 0.25], ["Cr", "2d", "2/3", "1/3", 0.25], ["U", "2b", 0, 0, 0], ["O", "12i", 0.0106, 0.3498, 0.1348]], "relaxed_in": "r²SCAN+U (U = 1 eV on Cr and 1 eV on uranium)", "starting_structure": "a calculated one from the Alexandria database"}, "ground_state": {"method": "r²SCAN+U", "program": "our DFT code", "energy_above_hull_meV_per_atom": 12, "magnetic_order": "ferromagnetic"}, "run_times": {"this_property": ["Our DFT code, r²SCAN+U single point with Bader charges (18 atoms, 256 k-points, spin-polarised): 31 s on 16 vCPUs (Intel Xeon)."]}}